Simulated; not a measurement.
{"material": "amorphous SiO₂/largely crystalline HfO₂ with an oxide layer of Lu, at 3.6×10¹⁴ cations/cm²", "family": "thinner and thicker dipole layers between amorphous silica and largely crystalline hafnia", "design": {"dopant": "Lu", "codopant": null, "share": 50, "cations": 4}, "added_cations_1e14_per_cm2": {"Lu": 3.63}, "method": "Learned potentials made this structure. NEP89 quenched the two films, and PET-MAD relaxed them, and then, with every mass set to 25 u, melted the middle of the stack at 5000 K, held it at 3200 K for 4.5 ps, cooled it to 1400 K in 9 ps and then to 100 K, and relaxed it. r²SCAN at 500 eV (PAW, Γ point, dipole correction) then relaxed it for up to 12 steps, towards 0.12 eV/Å. Atoms tagged 0 stayed where the potentials put them, and those tagged 2 moved as one body. The undoped stacks' and crystalline oxides' values were calculated beforehand in the DFT code, with the same PAW files. A threshold shift is the vacuum step of a blank, which is the same stack with a layer of HfO₂, less this stack's. The blank's layer has as many cations as this one. What HSE06 adds to the blank is taken from a blank with eight. No cell was tested for whether bonds still join the silica to the hafnia.", "check_against_measurements": "At this dose the method failed its check. With La, Al and Y, mean shifts from the blank were 0.165 V off, where predicting no shift gives 0.166, though the three came out in the measured order. From the stack with no layer, which wasn't the check's zero, they were 0.05 V off. The measured values were interpolated or scaled from other doses, and the other elements and quantities are unchecked at this one. No measured shift was compared for Lu.", "limits": "There is no silicon channel, gate metal or fixed charge, and the layer was put at the interface by hand. The potentials have no explicit long-range electrostatics. PET-MAD's energies favour large dipoles more than r²SCAN's do, so it probably exaggerates differences between layers. The slab's free faces can set its gap. The melt's height is fixed by an assumed volume for each oxide, which the added thickness mostly repeats.", "note": "This is one small glass. Its step scatters from glass to glass by 0.6 to 1.2 V, depending on the layer, so only the mean of many is a prediction. A state's shares are as the DFT code divides it among the atoms, and another division would give other shares.", "zero_of_the_shifts": "The blank only adds HfO₂ to HfO₂, which should shift nothing, yet its vacuum step lies 0.21 ± 0.05 V from that of the stack with no layer, for an unknown cause. So the zero of these shifts is unsure by about that much, and those from the blank were mostly more negative than the measured ones. This layer's mean shift is negative from the blank and positive from the stack with no layer, so the calculation doesn't show which way it moves a threshold.", "threshold_shift_of_all_cells_V": {"mean": -0.047, "standard_error": 0.087, "cells": 128, "mean_from_the_stack_with_no_layer": 0.166}, "r2SCAN": {"vacuum_step_hafnia_less_silica_eV": -2.887, "slab_gap_eV": 3.112, "highest_filled_state_shares": {"O": 0.93, "Si": 0.02, "Hf": 0.01, "Lu": 0.03}, "lowest_empty_state_shares": {"O": 0.36, "Si": 0.01, "Hf": 0.63, "Lu": 0.0}, "threshold_shift_V": 1.767, "largest_force_left_eV_per_angstrom": 0.042, "dopants": {"Lu": {"effective_coordination_number": 4.84, "oxygen_bond_angstrom": 2.187, "share_of_its_oxygens_on_Si": 0.56, "share_of_its_oxygens_on_Hf": 0.62}}, "Si_O_Si_bridges": 41, "oxygens_on_one_Si": 15, "O_O_bonds": 0}, "HSE06_on_that_structure": {"vacuum_step_hafnia_less_silica_eV": -3.058, "slab_gap_eV": 4.236}, "structure_from_the_learned_potentials": {"cell_angstrom": [10.5, 10.5, 28.0], "elements": "O O O O Si O O Si O O O Si O O Si O O Si O O O O O O O O O O Si O Si O Si O O Si O Si O O O O Si O Si O O Si O O Si Si Si O O Si O O O O O Si Si O Si Si O Si Si Si O O O O O O O O O O O Hf Hf O Hf Hf O O O O O O O O O O O O O Hf O Hf O Hf O O O Hf O O O O Hf O O O O O Hf O Hf O Hf Hf Hf Hf Hf Hf Hf Hf O O O Hf Hf O O Hf O O O Hf O Hf O O O Lu Lu O Lu O Lu O", "tags": "1011110101001111001100110100100110001000100101010101011100000001010010011121111122212121112221212222221212111222111122121121111121221222222211121111111111", "positions_angstrom": [[1.066, 1.796, 10.175], [8.316, 8.392, 5.606], [3.555, 5.957, 12.375], [2.509, 1.484, 12.367], [1.48, 2.451, 11.638], [7.763, 6.841, 12.078], [6.318, 6.711, 5.427], [3.204, 7.12, 13.394], [1.421, 1.264, 5.681], [4.75, 1.805, 10.121], [6.534, 1.057, 6.106], [5.37, 5.598, 6.119], [10.131, 7.945, 11.846], [4.055, 5.176, 9.887], [6.762, 0.247, 12.236], [0.138, 2.55, 12.598], [9.181, 1.003, 5.748], [1.27, 0.757, 8.978], [7.636, 4.638, 18.027], [6.692, 9.65, 13.458], [0.269, 9.429, 5.882], [5.67, 9.144, 5.914], [8.239, 0.916, 12.171], [3.172, 7.525, 9.14], [2.613, 5.385, 7.722], [4.538, 3.696, 12.026], [7.86, 4.992, 8.284], [8.038, 2.604, 7.464], [3.501, 4.715, 11.355], [3.978, 0.631, 5.882], [2.709, 4.539, 6.338], [9.308, 6.283, 10.045], [0.302, 7.973, 13.323], [3.137, 3.019, 6.635], [5.168, 0.045, 8.18], [8.206, 8.943, 8.506], [1.397, 9.695, 9.488], [0.126, 0.5, 6.265], [1.202, 4.577, 5.746], [2.591, 0.856, 8.051], [2.063, 3.957, 11.311], [9.595, 8.329, 7.928], [6.825, 8.054, 6.189], [3.851, 6.962, 14.967], [2.78, 1.459, 6.55], [3.836, 9.823, 10.307], [8.992, 4.563, 5.944], [8.822, 7.444, 11.029], [10.44, 6.802, 5.954], [6.885, 9.596, 16.409], [10.389, 5.257, 6.426], [2.612, 8.759, 10.093], [3.793, 6.082, 8.563], [5.639, 1.388, 12.596], [9.432, 3.69, 10.093], [8.755, 3.635, 17.5], [3.939, 5.173, 5.45], [8.042, 10.459, 7.941], [7.034, 8.044, 7.818], [0.086, 0.824, 7.877], [4.993, 6.322, 7.52], [9.786, 8.22, 6.312], [7.77, 4.099, 6.934], [6.318, 10.303, 10.704], [9.235, 4.966, 9.153], [5.034, 0.237, 9.781], [6.305, 4.276, 6.276], [5.329, 0.082, 6.557], [5.429, 2.52, 11.429], [7.97, 1.132, 6.829], [10.423, 5.112, 8.061], [2.212, 8.417, 11.602], [9.673, 9.074, 16.841], [9.947, 3.724, 18.691], [5.818, 7.084, 22.518], [10.054, 6.926, 18.918], [7.243, 0.056, 18.719], [7.11, 7.303, 18.351], [4.667, 0.142, 18.784], [4.873, 1.948, 16.908], [8.581, 1.832, 20.756], [1.861, 8.829, 22.145], [4.447, 0.081, 21.045], [9.311, 4.07, 16.066], [9.695, 3.582, 21.045], [6.057, 1.739, 18.513], [5.859, 5.327, 20.562], [9.593, 7.32, 14.265], [4.487, 8.708, 16.859], [3.735, 10.292, 14.992], [8.26, 7.078, 22.571], [3.008, 0.08, 22.569], [3.332, 5.331, 20.757], [2.39, 1.976, 16.832], [0.568, 7.082, 22.517], [8.672, 0.692, 15.178], [5.818, 3.58, 22.52], [0.61, 8.828, 20.56], [3.009, 3.58, 22.573], [1.86, 5.33, 22.145], [8.26, 0.08, 22.569], [7.113, 8.829, 22.146], [1.893, 10.271, 17.993], [1.861, 1.828, 22.145], [4.798, 5.217, 17.002], [0.609, 5.331, 20.558], [2.027, 3.534, 18.842], [0.414, 8.75, 18.357], [4.897, 3.531, 18.964], [3.332, 1.831, 20.756], [8.583, 8.829, 20.756], [8.58, 5.331, 20.755], [6.097, 5.642, 18.529], [9.999, 0.134, 18.931], [1.614, 7.076, 13.721], [0.602, 9.498, 13.781], [8.259, 3.582, 22.572], [5.859, 1.822, 20.563], [3.523, 6.812, 16.98], [0.608, 1.821, 20.561], [3.505, 3.573, 17.439], [4.536, 7.078, 18.871], [7.111, 1.828, 22.147], [6.065, 8.925, 18.279], [3.576, 0.29, 16.877], [0.879, 5.366, 18.484], [0.984, 1.67, 18.366], [8.662, 2.835, 11.692], [4.446, 3.581, 21.049], [8.676, 0.331, 17.184], [3.009, 7.08, 22.57], [5.86, 8.828, 20.562], [2.221, 5.118, 16.9], [9.697, 0.081, 21.043], [7.112, 5.33, 22.147], [3.332, 8.83, 20.755], [0.568, 3.582, 22.514], [4.447, 7.082, 21.046], [5.819, 0.081, 22.518], [0.568, 0.08, 22.517], [1.833, 7.306, 17.987], [5.312, 8.702, 14.811], [6.846, 3.133, 11.013], [9.697, 7.081, 21.043], [8.451, 3.803, 13.437], [8.282, 8.686, 10.097], [4.14, 8.461, 13.153], [8.022, 5.925, 13.87], [8.405, 9.059, 14.805], [6.792, 7.356, 14.882], [9.711, 2.445, 14.687], [7.836, 2.254, 17.6], [2.559, 10.067, 13.047], [10.251, 1.723, 16.872]]}, "structure_after_r2SCAN": {"cell_angstrom": [10.5, 10.5, 28.0], "elements": "O O O O Si O O Si O O O Si O O Si O O Si O O O O O O O O O O Si O Si O Si O O Si O Si O O O O Si O Si O O Si O O Si Si Si O O Si O O O O O Si Si O Si Si O Si Si Si O O O O O O O O O O O Hf Hf O Hf Hf O O O O O O O O O O O O O Hf O Hf O Hf O O O Hf O O O O Hf O O O O O Hf O Hf O Hf Hf Hf Hf Hf Hf Hf Hf O O O Hf Hf O O Hf O O O Hf O Hf O O O Lu Lu O Lu O Lu O", "tags": "1011110101001111001100110100100110001000100101010101011100000001010010011121111122212121112221212222221212111222111122121121111121221222222211121111111111", "positions_angstrom": [[1.12, 1.848, 10.133], [8.316, 8.392, 5.606], [3.673, 6.069, 12.28], [2.483, 1.745, 12.368], [1.455, 2.631, 11.537], [7.833, 6.909, 12.154], [6.318, 6.711, 5.427], [3.19, 7.44, 12.938], [1.421, 1.264, 5.681], [4.692, 1.87, 10.073], [6.534, 1.057, 6.106], [5.37, 5.598, 6.119], [10.184, 7.997, 11.78], [4.121, 5.188, 9.858], [6.835, 0.35, 12.022], [0.098, 2.755, 12.45], [9.181, 1.003, 5.748], [1.27, 0.757, 8.978], [7.659, 4.917, 17.83], [6.836, 9.771, 13.232], [0.269, 9.429, 5.882], [5.67, 9.144, 5.914], [8.299, 1.005, 11.861], [3.2, 7.558, 9.096], [2.613, 5.385, 7.722], [4.487, 3.724, 12.014], [7.86, 4.992, 8.284], [8.038, 2.604, 7.464], [3.525, 4.8, 11.317], [3.978, 0.631, 5.882], [2.709, 4.539, 6.338], [9.294, 6.242, 10.103], [0.372, 8.057, 13.247], [3.137, 3.019, 6.635], [5.168, 0.045, 8.18], [8.206, 8.943, 8.506], [1.38, 9.702, 9.562], [0.126, 0.5, 6.265], [1.202, 4.577, 5.746], [2.591, 0.856, 8.051], [2.045, 4.132, 11.224], [9.595, 8.329, 7.928], [6.825, 8.054, 6.189], [3.908, 7.362, 14.656], [2.78, 1.459, 6.55], [3.753, 9.932, 10.331], [8.992, 4.563, 5.944], [8.84, 7.458, 11.037], [10.44, 6.802, 5.954], [7.042, 9.96, 16.145], [10.389, 5.257, 6.426], [2.641, 8.762, 10.036], [3.793, 6.082, 8.563], [5.743, 1.494, 12.466], [9.475, 3.645, 10.005], [8.816, 4.019, 17.203], [3.939, 5.173, 5.45], [8.042, 10.459, 7.941], [7.034, 8.044, 7.818], [0.086, 0.824, 7.877], [4.993, 6.322, 7.52], [9.786, 8.22, 6.312], [7.77, 4.099, 6.934], [6.284, 10.338, 10.577], [9.235, 4.966, 9.153], [4.975, 0.305, 9.739], [6.305, 4.276, 6.276], [5.329, 0.082, 6.557], [5.416, 2.628, 11.328], [7.97, 1.132, 6.829], [10.423, 5.112, 8.061], [2.337, 8.259, 11.552], [9.791, 9.448, 16.526], [10.019, 4.108, 18.37], [5.92, 7.498, 22.152], [10.146, 7.333, 18.568], [7.33, 0.486, 18.408], [7.204, 7.677, 18.017], [4.767, 0.557, 18.437], [4.966, 2.325, 16.537], [8.683, 2.247, 20.39], [1.963, 9.244, 21.778], [4.549, 0.495, 20.679], [9.334, 4.584, 15.792], [9.797, 3.997, 20.679], [6.145, 2.163, 18.14], [5.961, 5.741, 20.196], [9.694, 7.476, 14.25], [4.601, 9.091, 16.557], [3.784, 10.578, 14.679], [8.362, 7.493, 22.205], [3.111, 0.494, 22.203], [3.434, 5.745, 20.391], [2.476, 2.346, 16.487], [0.67, 7.496, 22.15], [8.815, 0.974, 14.861], [5.92, 3.994, 22.154], [0.713, 9.243, 20.194], [3.111, 3.994, 22.206], [1.962, 5.744, 21.778], [8.362, 0.494, 22.203], [7.215, 9.243, 21.78], [1.998, 10.661, 17.65], [1.963, 2.242, 21.779], [4.883, 5.605, 16.629], [0.711, 5.745, 20.192], [2.106, 3.945, 18.467], [0.54, 9.152, 18.012], [4.944, 3.925, 18.599], [3.434, 2.246, 20.39], [8.685, 9.244, 20.39], [8.682, 5.746, 20.388], [6.154, 6.046, 18.164], [10.104, 0.543, 18.581], [1.693, 7.182, 13.606], [0.686, 9.613, 13.597], [8.362, 3.996, 22.206], [5.961, 2.236, 20.197], [3.595, 7.192, 16.604], [0.71, 2.236, 20.194], [3.58, 3.964, 17.052], [4.62, 7.466, 18.535], [7.214, 2.243, 21.781], [6.175, 9.317, 17.948], [3.681, 0.663, 16.535], [0.947, 5.782, 18.097], [1.087, 2.071, 18.014], [8.571, 2.958, 11.574], [4.548, 3.996, 20.683], [8.756, 0.689, 16.872], [3.111, 7.494, 22.204], [5.962, 9.242, 20.196], [2.296, 5.512, 16.541], [9.799, 0.495, 20.677], [7.214, 5.744, 21.781], [3.434, 9.244, 20.389], [0.671, 3.996, 22.148], [4.549, 7.496, 20.68], [5.921, 0.496, 22.152], [0.67, 0.495, 22.15], [1.912, 7.692, 17.632], [5.391, 8.922, 14.512], [6.784, 3.297, 10.846], [9.799, 7.495, 20.677], [8.377, 3.944, 13.318], [8.273, 8.678, 10.1], [4.268, 8.732, 12.828], [8.104, 6.047, 13.993], [8.542, 9.314, 14.572], [6.856, 7.606, 14.808], [9.787, 2.784, 14.472], [7.913, 2.628, 17.166], [2.624, 10.294, 12.86], [10.316, 2.174, 16.567]]}, "run_times": ["melt and quench of 2 cells with the learned potential PET-MAD, 64 runs (154 atoms): 1,735 to 4,875 s each on 4 vCPUs (AMD EPYC, Intel Xeon).", "r²SCAN relaxation, 128 runs (154 atoms): 93 to 988 s each on 16 vCPUs (AMD EPYC, Intel Xeon).", "HSE06 single point, 4 runs (154 atoms): 385 to 633 s each on 16 vCPUs (AMD EPYC, Intel Xeon)."]}